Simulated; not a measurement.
{"formula": "YAgO2", "space_group": "P6_3/mmc", "property": "effective masses", "method": {"name": "r²SCAN without spin–orbit coupling or phonons, as the bare bands' conductivity masses, averaged over each edge's carriers at 300 K", "program": "The DFT code and BoltzTraP2 26.3.1", "known_error": "In our tests against HSE06 with spin–orbit coupling, r²SCAN's mean masses were 8% off for the electrons of 12 semiconductors and 13% off for the holes of nine, which were mostly too light."}, "notes": ["A carrier's mass is the harmonic mean over directions.", "The distance to the next band is the least at one k-point, among the states within 0.1 eV of the edge.", "The remaining notes are on the crystal's structure and ground state.", "r²SCAN puts Cu's and Ag's filled d levels too high, so such a compound's gap is typically 0.8 to 1.5 eV too narrow, and can close."], "caution": "Some of these results are doubtful; see the notes after them.", "structure": {"cell": {"a": 3.504, "c": 12.408}, "sites": [["Ag", "2c", "1/3", "2/3", 0.25], ["Y", "2a", 0, 0, 0], ["O", "4f", "1/3", "2/3", 0.0841]], "relaxed_in": "r²SCAN", "starting_structure": "a calculated one from the Materials Project"}, "values": {"electron_mass_mₑ": 0.65, "electron_masses_by_direction_mₑ": {"in the ab plane": 0.98, "along c": 0.39}, "electron_density_of_states_mass_mₑ": 0.7, "effective_density_of_conduction_states_at_300_K_per_cm3": 1.5e+19, "conduction_bottom_at": "Γ", "distance_to_the_next_conduction_band_eV": 1.03, "hole_mass_mₑ": 2.8, "hole_masses_by_direction_mₑ": {"in the ab plane": 2.2, "along c": 6.1}, "hole_density_of_states_mass_mₑ": 16, "effective_density_of_valence_states_at_300_K_per_cm3": 1.6e+21, "valence_top_at": "M", "distance_to_the_next_valence_band_eV": 0.0}, "ground_state": {"method": "r²SCAN", "program": "dft", "energy_above_hull_meV_per_atom": 0, "magnetic_order": "none"}, "notes_on_the_results": {"notes": ["HSE06 puts the valence top at H, so the holes' masses may differ from these."]}, "run_times": {"this_property": ["r²SCAN single point with band energies, 3 runs (8 atoms, 98 k-points): from 6 s (bands at 1 k-point) to 15 s (bands at 192 k-points) on 4 vCPUs (AMD EPYC), summing to 30 s.", "r²SCAN single point with band energies, 3 runs (8 atoms, 98 k-points): from 6 s to 10 s (both of those: bands at 320 k-points) on 16 vCPUs (AMD EPYC), summing to 24 s.", "BoltzTraP2, band interpolation and Boltzmann transport (8 atoms, 4 bands, 455 irreducible k-points): 8 s on 4 vCPUs (AMD EPYC).", "Together these used 8.9 vCPU-minutes."]}}